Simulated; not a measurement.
{"formula": "Ca2Ni0.25Co0.75WO6", "space_group": "P2_1/c", "property": "random alloy", "of": {"alloy": "Ca2Ni1-xCoxWO6", "x": 0.75}, "method": {"name": "r²SCAN+U (U = 2.3 eV on Co, 2.4 eV on Ni and 3 eV on W) on a special quasirandom cell of 120 atoms, at 0 K and without the entropy of mixing; the gap is HSE06's without spin–orbit coupling, from that cell's highest filled level to its lowest empty one", "program": "The DFT code, and icet 4.0 for the arrangement", "known_error": "In our tests on 44 magnetic insulators of 3d metals, HSE06 missed the measured gap, mostly an edge of absorption, by 0.7 eV on average, and was usually too wide."}, "notes": ["The gap is that of one small arrangement, whose outermost levels may lie on a few atoms, so it can differ in a larger cell.", "In our tests two codes' mixing energies differed by up to 1.3 meV per atom, which here would be 0.07 eV in the interaction parameter.", "r²SCAN+U can choose the wrong magnetic order for an end member, or give one to a crystal that really has none.", "The cell holds only 3 Ni atoms, so it is a rough stand-in for a random alloy.", "The distances are means over each shared site's 6 nearest atoms."], "values": {"band_gap_eV": 3.59, "mixing_energy_meV_per_atom": 0.2, "interaction_parameter_eV_per_shared_site": 0.008, "formation_energy_eV_per_atom": -2.632, "net_spin_moment_μB_per_atom": null, "mean_sizes_of_spin_moments_in_atomic_spheres_μB": {"Co": 2.61, "Ni": 1.71}, "density_g_per_cm3": 5.99, "volume_Å3_per_atom": 11.61, "volume_above_vegards_law_percent": 0.0, "mean_nearest_neighbour_distances_Å": {"Ni–O": 2.08, "Co–O": 2.1}}, "structure": {"cell": {"a": 5.4, "b": 5.581, "c": 9.379, "beta": 124.79}, "sites": [["Ca", "4e", 0.2338, 0.0552, 0.7474], [{"Ni": 0.25, "Co": 0.75}, "2a", 0, 0, 0], ["W", "2d", 0.5, 0, 0.5], ["O", "4e", 0.1679, 0.1929, 0.4553], ["O", "4e", 0.2596, 0.7169, 0.4478], ["O", "4e", 0.3539, 0.0309, 0.2603]], "relaxed_in": "r²SCAN+U", "starting_structure": "one between the relaxed Ca2NiWO6 and Ca2CoWO6, both begun in the structure of Ca2NiWO6, which is a measured one from the Crystallography Open Database"}, "ground_state": {"method": "r²SCAN+U", "program": "dft", "energy_above_hull_meV_per_atom": 0}, "notes_on_the_results": {"notes": ["The cell's spins were started in the antiferromagnetic order that was found for Ca2CoWO6, with its ions' orbitals filled as in the end members. No other start was tried, so a lower state may exist, and a real alloy's spins may be disordered. The mixing energy is taken from each end member's own lowest state, which for Ca2NiWO6 is antiferromagnetic.", "The cell's net moment of 0.01 μB per atom doesn't count as a value, since it depends on how this one arrangement shares the atoms between the two directions of spin.", "The structure is the supercell's average, in Ca2NiWO6's symmetry, and the atoms lie up to 0.03 Å from its sites. A learned potential took the relaxation's first steps, and DFT finished it.", "The formation energy is relative to fcc Ca, Co's fitted energy, Ni's fitted energy, W's fitted energy and O₂'s fitted energy."]}, "run_times": {"this_property": ["r²SCAN+U single point, 9 runs: from 8 s (20 atoms, 36 k-points, spin-polarised, light settings) to 54 s (20 atoms, 192 k-points, spin-polarised) on 4 vCPUs, summing to 4.2 min.", "r²SCAN+U single point, 7 runs (spin-polarised): from 8 s (20 atoms, 36 k-points, light settings) to 29 s (40 atoms, 96 k-points) on 16 vCPUs (AMD EPYC), summing to 1.9 min.", "r²SCAN+U relaxation (20 atoms, 36 k-points, spin-polarised, 5 steps): 29 s on 4 vCPUs (Intel Xeon 6975P-C).", "r²SCAN+U single point with band energies, 3 runs (40 atoms, 96 k-points, spin-polarised): from 44 s (bands at 10 k-points) to 69 s (bands at 72 k-points) on 16 vCPUs (AMD EPYC), summing to 2.7 min.", "r²SCAN+U single point with band energies (40 atoms, 18 k-points, bands at 13 k-points, spin-polarised): 58 s on 4 vCPUs (AMD EPYC).", "r²SCAN+U+SOC single point with band energies (40 atoms, 18 k-points, bands at 13 k-points): 5.2 min on 16 vCPUs (AMD EPYC).", "The learned potential PET-OMat, first guess at the structure, which DFT may not use (20 atoms): 9 s on 4 vCPUs (AMD EPYC).", "r²SCAN+U single point, 10 runs: from 8 s (20 atoms, 36 k-points, light settings) to 38 s (40 atoms, 12 k-points, spin-polarised, light settings) on 4 vCPUs (AMD EPYC), summing to 3.5 min.", "r²SCAN+U single point, 11 runs (spin-polarised): from 10 s (20 atoms, 36 k-points, light settings) to 11 min (120 atoms, 36 k-points) on 16 vCPUs (AMD EPYC), summing to 15 min.", "r²SCAN+U search for the lowest filling of the orbitals, 2 runs (spin-polarised, light settings): 50 s (40 atoms, 9 k-points) and 4.2 min (20 atoms, 12 k-points) on 4 vCPUs (AMD EPYC).", "r²SCAN+U relaxation, 2 runs (spin-polarised, 5 steps): 13 s (20 atoms, 36 k-points) and 3.6 min (120 atoms, 8 k-points) on 16 vCPUs (AMD EPYC).", "r²SCAN+U single point with band energies, 4 runs (spin-polarised): from 58 s (40 atoms, 96 k-points, bands at 34 k-points) to 23 min (120 atoms, 36 k-points, bands at 55 k-points) on 16 vCPUs (AMD EPYC), summing to 45 min.", "The learned potential PET-OMat, relaxations of the shaken end members, with the choice of their supercell (120 atoms): 52 s on 4 vCPUs (AMD EPYC).", "icet and the learned potential PET-OMat, search for a special quasirandom structure, and its relaxation to start DFT from (120 atoms): 39 s on 4 vCPUs (AMD EPYC).", "HSE06 single point with band energies (120 atoms, 4 k-points, bands at 3 k-points, spin-polarised): 9.8 min on 32 vCPUs (AMD EPYC).", "Together these used 26 vCPU-hours.", "Of these, the runs added for a random alloy's supercell (methods run: r²SCAN+U, a learned potential, HSE06) used 24 vCPU-hours.", "A calculation may also rest on runs that weren't added for it.", "Its runs, timed or not, include those on its pure end members."]}}